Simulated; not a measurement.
{"material": "amorphous SiO₂/largely crystalline HfO₂ with an oxide layer of 75% Ta and 25% Li", "family": "dipole layers between amorphous silica and largely crystalline hafnia", "design": {"dopant": "Li", "codopant": "Ta", "share": 75}, "added_cations_1e14_per_cm2": {"Li": 1.81, "Ta": 5.44}, "method": "Learned potentials made this structure. NEP89 quenched the two films, and PET-MAD relaxed them, and then, with every mass set to 25 u, melted the middle of the stack at 5000 K, held it at 3200 K for 4.5 ps, cooled it to 1400 K in 9 ps and then to 100 K, and relaxed it. r²SCAN at 500 eV (PAW, Γ point, dipole correction) then relaxed it for up to 12 steps, towards 0.12 eV/Å. Atoms tagged 0 stayed where the potentials put them, and those tagged 2 moved as one body. The undoped stacks' and crystalline oxides' values were calculated beforehand in the DFT code, with the same PAW files. A threshold shift is the vacuum step of a blank, which is the same stack with a layer of HfO₂, less this stack's.", "check_against_measurements": "This method missed its check: for six elements, differences between mean shifts were 0.32 V off, where 0.25 was allowed and predicting no change gives 0.44. That supports a large change's direction, and not its size. The other quantities are unchecked. No measured shift was compared for Li.", "limits": "There is no silicon channel, gate metal or fixed charge, and the layer was put at the interface by hand. The potentials have no explicit long-range electrostatics. PET-MAD's energies favour large dipoles more than r²SCAN's do, so it probably exaggerates differences between layers. The slab's free faces can set its gap. The melt's height is fixed by an assumed volume for each oxide, which the added thickness mostly repeats.", "note": "This is one small glass. Its step scatters from glass to glass by 0.6 to 1.2 V, depending on the layer, so only the mean of many is a prediction. A state's shares are as the DFT code divides it among the atoms, and another division would give other shares.", "zero_of_the_shifts": "The blank only adds HfO₂ to HfO₂, which should shift nothing, yet its vacuum step lies 0.26 ± 0.05 V from that of the stack with no layer, for an unknown cause. So the zero of these shifts is unsure by about that much, and those from the blank were mostly more negative than the measured ones.", "threshold_shift_of_all_cells_V": {"mean": -0.517, "standard_error": 0.08, "cells": 126, "mean_from_the_stack_with_no_layer": -0.257}, "r2SCAN": {"vacuum_step_hafnia_less_silica_eV": -0.173, "slab_gap_eV": 3.294, "highest_filled_state_shares": {"O": 0.96, "Si": 0.0, "Hf": 0.04, "Ta": 0.0, "Li": 0.0}, "lowest_empty_state_shares": {"O": 0.32, "Si": 0.01, "Hf": 0.05, "Ta": 0.61, "Li": 0.0}, "threshold_shift_V": -0.998, "largest_force_left_eV_per_angstrom": 0.114, "dopants": {"Li": {"effective_coordination_number": 3.81, "oxygen_bond_angstrom": 2.028, "share_of_its_oxygens_on_Si": 0.12, "share_of_its_oxygens_on_Hf": 1.0}, "Ta": {"effective_coordination_number": 5.06, "oxygen_bond_angstrom": 1.938, "share_of_its_oxygens_on_Si": 0.18, "share_of_its_oxygens_on_Hf": 0.79}}, "Si_O_Si_bridges": 42, "oxygens_on_one_Si": 12, "O_O_bonds": 0}, "structure_from_the_learned_potentials": {"cell_angstrom": [10.5, 10.5, 29.0], "elements": "O O O O O Si Si O O O O O O O Si O O Si O O O Si Si Si Si O O Si O O O Si O Si O O O O O O O Si O O O Si O Si O O Si Si O O Si O Si O O Si Si O O O Si O Si O O Si O Si Hf Hf Hf Hf Hf O O O O Hf O O Hf O Hf Hf Hf O O O O Hf O Hf O O O O O O O O O O O O O O O Hf Hf O Hf O Hf O O O Hf O Hf O O O O Hf O Hf O Hf Hf Hf O O O O O O O O O Hf Ta O Li O O Ta O O O Ta Ta Ta Li O O O O Ta O O O O O O", "tags": "111011110011111000011110100010110000011011011000010000010010110001100001212121212122212122111222111222212211211212212212111122111111212212212211111111111111111111111111", "positions_angstrom": [[1.956, 10.027, 14.26], [3.009, 7.699, 10.513], [2.136, 4.777, 10.106], [6.349, 4.383, 5.754], [6.908, 9.191, 8.936], [3.858, 7.386, 11.892], [2.078, 5.001, 11.74], [5.382, 6.735, 11.803], [3.03, 7.819, 6.107], [0.044, 4.913, 8.485], [0.016, 0.46, 9.667], [5.765, 1.139, 14.351], [7.871, 0.622, 10.572], [6.093, 3.816, 13.395], [0.991, 0.513, 10.921], [4.617, 9.996, 6.275], [5.6, 1.878, 5.761], [1.66, 4.864, 8.541], [2.139, 3.711, 7.509], [2.948, 6.164, 12.444], [3.872, 4.236, 15.126], [3.162, 1.489, 16.834], [2.519, 8.86, 9.477], [7.954, 4.515, 6.019], [6.851, 7.05, 11.174], [3.749, 8.804, 8.456], [10.024, 2.492, 7.44], [2.183, 3.877, 5.888], [6.492, 2.776, 10.015], [4.959, 3.397, 7.834], [0.212, 0.083, 12.266], [7.67, 3.527, 13.476], [3.728, 3.622, 5.458], [8.817, 10.15, 6.155], [9.662, 0.844, 5.423], [1.021, 2.878, 5.293], [1.15, 9.013, 8.453], [3.838, 1.359, 12.53], [6.647, 6.698, 9.58], [2.187, 6.271, 7.946], [0.542, 5.187, 12.24], [3.15, 2.253, 11.35], [5.723, 0.973, 8.233], [9.244, 8.802, 10.012], [2.297, 10.1, 10.523], [6.803, 7.678, 8.306], [1.872, 5.429, 5.479], [10.202, 9.527, 8.937], [5.679, 7.827, 7.136], [1.588, 1.998, 11.09], [5.149, 3.364, 6.206], [10.038, 2.383, 5.812], [9.385, 9.998, 7.656], [8.171, 4.303, 7.634], [5.798, 0.552, 6.651], [3.99, 2.226, 9.984], [9.48, 3.697, 8.382], [8.848, 3.365, 5.272], [8.132, 2.731, 12.151], [4.233, 8.568, 6.941], [7.773, 9.537, 10.259], [9.078, 3.013, 9.79], [7.244, 10.468, 6.271], [8.555, 5.945, 5.502], [9.135, 7.288, 6.221], [3.076, 3.68, 12.221], [5.296, 2.337, 9.013], [8.223, 7.359, 7.58], [0.26, 7.228, 6.399], [1.817, 6.752, 6.434], [8.934, 8.699, 5.42], [7.908, 2.256, 10.612], [0.846, 1.256, 23.291], [9.49, 4.806, 19.347], [3.441, 3.007, 22.206], [8.581, 8.339, 15.925], [8.689, 6.507, 22.183], [9.208, 8.564, 17.807], [2.324, 4.755, 21.911], [8.445, 7.576, 14.032], [7.57, 4.758, 21.899], [4.494, 2.793, 13.927], [4.812, 3.011, 23.68], [7.254, 10.001, 23.716], [6.106, 1.255, 23.303], [8.622, 9.962, 20.037], [3.442, 6.508, 22.204], [2.986, 4.659, 19.245], [8.687, 10.006, 22.182], [1.998, 3.004, 23.728], [3.53, 2.906, 20.071], [2.378, 5.612, 17.549], [4.524, 9.417, 15.777], [6.106, 4.756, 23.3], [10.056, 3.006, 23.658], [0.85, 4.754, 23.293], [8.04, 4.388, 17.819], [8.919, 2.968, 19.936], [1.174, 8.131, 18.28], [4.851, 1.263, 21.721], [4.852, 8.257, 21.72], [7.255, 6.507, 23.714], [1.997, 6.507, 23.72], [2.768, 6.922, 15.495], [7.57, 8.256, 21.896], [10.098, 1.26, 21.702], [10.385, 3.102, 16.538], [8.255, 6.295, 19.783], [10.099, 8.26, 21.703], [8.126, 2.765, 14.839], [6.976, 9.533, 16.214], [6.108, 8.254, 23.298], [3.96, 10.188, 14.114], [7.254, 3.008, 23.716], [0.85, 8.258, 23.291], [2.829, 2.948, 17.521], [3.439, 10.01, 22.203], [4.81, 10.01, 23.675], [10.002, 0.853, 18.417], [1.996, 10.007, 23.724], [0.844, 2.366, 18.001], [4.8, 5.126, 18.145], [4.748, 1.331, 19.654], [6.386, 7.882, 18.271], [10.057, 6.508, 23.658], [4.81, 6.508, 23.68], [3.0, 6.589, 20.055], [6.708, 5.95, 17.91], [10.455, 5.884, 14.966], [1.03, 6.872, 16.573], [8.014, 6.442, 16.336], [9.192, 4.616, 16.068], [8.688, 3.007, 22.183], [7.867, 1.372, 19.141], [2.323, 1.259, 21.908], [10.099, 4.755, 21.705], [0.145, 8.469, 15.584], [2.326, 8.26, 21.91], [4.849, 4.761, 21.72], [7.659, 1.474, 17.199], [10.054, 10.012, 23.657], [7.57, 1.256, 21.905], [5.622, 6.338, 16.068], [7.516, 0.907, 15.381], [0.248, 9.519, 13.881], [3.834, 8.43, 18.086], [6.917, 6.315, 14.609], [4.018, 8.685, 12.828], [1.021, 3.982, 19.267], [2.64, 8.45, 19.547], [6.298, 2.452, 19.555], [9.091, 10.275, 14.695], [1.222, 9.723, 20.089], [5.423, 9.375, 17.516], [3.896, 5.667, 16.285], [10.196, 9.597, 19.019], [7.33, 8.348, 19.892], [8.189, 6.29, 11.735], [10.247, 5.637, 17.57], [0.278, 7.905, 12.882], [4.443, 0.827, 17.601], [9.633, 6.359, 13.109], [3.42, 1.564, 15.235], [1.808, 0.724, 17.241], [6.221, 10.383, 18.997], [7.099, 8.662, 11.441], [8.415, 4.913, 13.926], [3.669, 10.012, 20.098]]}, "structure_after_r2SCAN": {"cell_angstrom": [10.5, 10.5, 29.0], "elements": "O O O O O Si Si O O O O O O O Si O O Si O O O Si Si Si Si O O Si O O O Si O Si O O O O O O O Si O O O Si O Si O O Si Si O O Si O Si O O Si Si O O O Si O Si O O Si O Si Hf Hf Hf Hf Hf O O O O Hf O O Hf O Hf Hf Hf O O O O Hf O Hf O O O O O O O O O O O O O O O Hf Hf O Hf O Hf O O O Hf O Hf O O O O Hf O Hf O Hf Hf Hf O O O O O O O O O Hf Ta O Li O O Ta O O O Ta Ta Ta Li O O O O Ta O O O O O O", "tags": "111011110011111000011110100010110000011011011000010000010010110001100001212121212122212122111222111222212211211212212212111122111111212212212211111111111111111111111111", "positions_angstrom": [[1.849, 9.764, 14.169], [2.978, 7.581, 10.428], [2.146, 4.713, 10.079], [6.349, 4.383, 5.754], [6.891, 9.17, 8.948], [3.834, 7.248, 11.793], [2.052, 4.883, 11.715], [5.354, 6.593, 11.714], [3.03, 7.819, 6.107], [0.044, 4.913, 8.485], [-0.005, 0.445, 9.67], [5.613, 0.915, 14.281], [7.848, 0.552, 10.551], [5.953, 3.612, 13.318], [0.927, 0.42, 10.96], [4.617, 9.996, 6.275], [5.6, 1.878, 5.761], [1.66, 4.864, 8.541], [2.139, 3.711, 7.509], [2.916, 6.059, 12.392], [3.623, 3.997, 14.999], [2.928, 1.208, 16.689], [2.502, 8.81, 9.471], [7.954, 4.515, 6.019], [6.831, 6.93, 11.12], [3.749, 8.804, 8.456], [10.024, 2.492, 7.44], [2.183, 3.877, 5.888], [6.447, 2.725, 10.027], [4.959, 3.397, 7.834], [0.096, -0.045, 12.25], [7.527, 3.338, 13.424], [3.728, 3.622, 5.458], [8.817, 10.15, 6.155], [9.662, 0.844, 5.423], [1.021, 2.878, 5.293], [1.15, 9.013, 8.453], [3.767, 1.204, 12.415], [6.618, 6.646, 9.518], [2.187, 6.271, 7.946], [0.512, 5.014, 12.19], [3.09, 2.15, 11.282], [5.723, 0.973, 8.233], [9.244, 8.757, 9.983], [2.236, 9.996, 10.567], [6.803, 7.678, 8.306], [1.872, 5.429, 5.479], [10.202, 9.527, 8.937], [5.679, 7.827, 7.136], [1.521, 1.908, 11.095], [5.149, 3.364, 6.206], [10.038, 2.383, 5.812], [9.385, 9.998, 7.656], [8.171, 4.303, 7.634], [5.798, 0.552, 6.651], [3.916, 2.166, 9.908], [9.48, 3.697, 8.382], [8.848, 3.365, 5.272], [8.092, 2.6, 12.119], [4.233, 8.568, 6.941], [7.773, 9.465, 10.27], [9.037, 2.978, 9.762], [7.244, 10.468, 6.271], [8.555, 5.945, 5.502], [9.135, 7.288, 6.221], [3.041, 3.561, 12.168], [5.261, 2.32, 9.008], [8.223, 7.359, 7.58], [0.26, 7.228, 6.399], [1.817, 6.752, 6.434], [8.934, 8.699, 5.42], [7.878, 2.187, 10.572], [0.522, 0.917, 23.134], [9.26, 4.492, 19.233], [3.117, 2.668, 22.049], [8.396, 8.094, 15.844], [8.365, 6.167, 22.026], [9.031, 8.233, 17.707], [2.0, 4.416, 21.753], [8.338, 7.366, 13.924], [7.245, 4.418, 21.741], [4.362, 2.581, 13.857], [4.487, 2.672, 23.522], [6.93, 9.662, 23.559], [5.782, 0.916, 23.145], [8.325, 9.629, 19.899], [3.118, 6.169, 22.046], [2.751, 4.32, 19.084], [8.363, 9.667, 22.025], [1.674, 2.665, 23.57], [3.23, 2.558, 19.916], [2.143, 5.283, 17.394], [4.353, 9.119, 15.63], [5.782, 4.417, 23.142], [9.732, 2.667, 23.501], [0.526, 4.415, 23.136], [7.826, 4.105, 17.663], [8.652, 2.659, 19.787], [0.975, 7.838, 18.173], [4.527, 0.924, 21.563], [4.527, 7.918, 21.562], [6.931, 6.168, 23.556], [1.672, 6.168, 23.562], [2.571, 6.703, 15.41], [7.246, 7.917, 21.738], [9.774, 0.921, 21.544], [10.178, 2.833, 16.425], [8.015, 5.987, 19.663], [9.775, 7.921, 21.546], [7.926, 2.564, 14.794], [6.793, 9.292, 16.091], [5.783, 7.915, 23.14], [3.845, 9.991, 14.017], [6.93, 2.668, 23.558], [0.526, 7.918, 23.133], [2.602, 2.648, 17.406], [3.115, 9.67, 22.045], [4.486, 9.67, 23.517], [9.782, 0.508, 18.33], [1.671, 9.668, 23.566], [0.595, 2.031, 17.871], [4.575, 4.855, 17.998], [4.482, 1.022, 19.511], [6.195, 7.588, 18.106], [9.733, 6.168, 23.5], [4.486, 6.169, 23.522], [2.738, 6.244, 19.901], [6.494, 5.656, 17.75], [10.308, 5.644, 14.862], [0.835, 6.607, 16.485], [7.818, 6.193, 16.192], [9.004, 4.364, 15.966], [8.363, 2.668, 22.026], [7.613, 1.054, 19.039], [1.999, 0.92, 21.751], [9.774, 4.416, 21.548], [-0.03, 8.221, 15.489], [2.001, 7.921, 21.752], [4.525, 4.422, 21.563], [7.451, 1.214, 17.105], [9.73, 9.673, 23.499], [7.246, 0.917, 21.747], [5.428, 6.044, 15.927], [7.365, 0.657, 15.289], [0.123, 9.296, 13.83], [3.635, 8.088, 17.95], [6.756, 6.089, 14.491], [4.016, 8.556, 12.689], [0.768, 3.665, 19.118], [2.431, 8.122, 19.421], [6.035, 2.136, 19.424], [8.951, 10.066, 14.625], [1.015, 9.412, 19.98], [5.206, 9.074, 17.385], [3.684, 5.416, 16.164], [9.957, 9.264, 18.977], [7.091, 7.987, 19.752], [8.134, 6.102, 11.63], [10.026, 5.38, 17.469], [0.158, 7.715, 12.78], [4.185, 0.502, 17.459], [9.547, 6.154, 13.046], [3.255, 1.335, 15.108], [1.56, 0.437, 17.02], [5.972, 10.076, 18.866], [7.109, 8.536, 11.419], [8.274, 4.719, 13.836], [3.428, 9.696, 19.936]]}, "run_times": ["melt and quench of 2 cells with the learned potential PET-MAD, 64 runs (168 atoms): 2,199 to 11,601 s each on 4 vCPUs (AMD EPYC, Intel Xeon).", "r²SCAN relaxation, 127 runs (168 atoms): 124 to 690 s each on 16 vCPUs (AMD EPYC, Intel Xeon).", "HSE06 single point, 4 runs (168 atoms): 436 to 1,161 s each on 16 vCPUs (AMD EPYC, Intel Xeon)."]}